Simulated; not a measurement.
{"step": "SiHCl3* → SiHCl2* + Cl*", "covered_by": "CH3*, 6 in the cell, or 3.8 a nm²", "face": "PtSi(011)", "about": "Part of a network of reactions for the thermal atomic layer deposition of PtSi on itself. The slab was cut from the crystal at rev-vdW-DF2's lattice (a = 5.657, b = 3.626, c = 5.967 Å), and is 8.2 Å thick, with its lowest 50% of atoms held and Si outermost. In rev-vdW-DF2 it had the lowest surface energy of 37 endings of 9 low-index faces that aren't polar, each in its smallest cell, at chemical potentials midway between those of the film's equilibria with its two neighbouring solids. In rev-vdW-DF2's tests of this slab with Cl, CO and an adatom, a finer k-mesh than the energies' moved an energy of adsorption by up to 0.02 eV (1.4%), and more held layers by 0.11 eV (9.7%), where the percentages are of those energies' mean size.", "method": "Plane-wave PAW DFT in our DFT code. rev-vdW-DF2 made the structures and vibrations, from starts that learned potentials proposed, and r²SCAN+rVV10, optB88-vdW and RPBE are single points on those structures. optB88-vdW is close kin to rev-vdW-DF2, so their agreement shows little. RPBE has no dispersion, so it binds large fragments too weakly, to the slab and to each other. A star marks what is adsorbed. Energies are electronic, with no zero-point energy unless they say so. PET-MAD ran with D3 dispersion. The slab is Pt48Si48, with its lowest 48 atoms held, in a cell of 1.58 nm² by 27.5 Å, with a dipole correction. Its k-mesh is 2×2 shifted for structures and 2×2 shifted for energies, which are extrapolated from a Gaussian smearing of 0.2 eV. Each energy had a search for lower electronic states. rev-vdW-DF2's also tested for a magnet, and the other methods have spin only where it found one. In a bond or a structure the slab's atoms are marked (s) and the layer's (l), and z is from the slab's highest atom under the layer alone. Atoms count as bonded within 1.22 times the sum of their covalent radii plus 0.1 Å, and hollows of different stacking aren't told apart. Wavenumbers are with the slab held still, so by the reduced mass the stretch of a bond to one of its atoms is too low, by up to about half where that atom is much the lighter. The layer is held still too, so the stretch of a heavy atom's bond to one of its light atoms can be several times too low. The layer's copies are spectators, and whatever the equation names is added to them. Every structure has that same count, which stay whole on the slab but are arranged anew, and its energy is taken against the layer alone, as its own search arranged it, which needn't be the lowest way. What is added can squeeze the spectators into the rest of a small cell, which can cost more than on a wide face at this coverage. Only a metal atom that is added, bare or in a complex, may bond to spectators, and not if one of its ligands is their like. Any other bond to one counts as another species, and so as another step. Whether such a layer would form, or last at a process's temperature, isn't tested here. Each reactant and product is at its lowest found, in a cell of its own with the whole layer. But SiHCl3* was sought by landing the free molecule, so a lower form may lie behind a barrier. A path may pass through such a form, and the values still count from the given one.", "the_layer_alone_in_rev-vdW-DF2": {"copies_by_their_bonds": {"C to 1 Si": 6}}, "search": "The learned potential PET-MAD began 18 scans and 40 guesses with the bonds half made, tried tops in 112 further arrangements of the spectators, and refined the lowest. DFT tried 2 of its lowest paths, and a lower one may exist. Moves between sites, of the spectators too, are taken to be faster than the step.", "known_errors": ["Against 15 barriers of small molecules on Ru, Rh, Ir and NiAl, derived from measurements (three are those of functionals that match molecular beams, one of them RPBE), the mean absolute error was 0.41 eV (46% of the mean size) in rev-vdW-DF2, 0.50 (55%) in r²SCAN+rVV10, 0.35 (39%) in optB88-vdW and 0.16 (18%) in RPBE. On average rev-vdW-DF2 put the 7 from the gas 0.56 eV (77%) too low, the 5 splittings on the surface 0.29 eV (31%) too low and the 3 recombinations 0.28 eV (22%) too high. In rev-vdW-DF2, 29 differences between them of over 0.2 eV (0.87 on average) were 58% off, and 86% had the right sign. So rev-vdW-DF2 missed our pass mark (0.2 eV and 25%, with differences under 50% off and 85% right in sign). RPBE met it. Trends between faces are barely tested. No measured case had a halogen, a precursor or a large ligand, or was on Mo or a silicide.", "That check is of clean faces. Among spectators only two values were checked, water's binding among O on Ru and CO's barrier to burning among O on Rh (with 0.44 of a layer, against the measured 0.5), and the mean absolute error was 0.18 eV (20% of the mean size) in rev-vdW-DF2, 0.33 (37%) in r²SCAN+rVV10, 0.18 (21%) in optB88-vdW and 0.27 (30%) in RPBE. These are too few for a pass.", "A lower arrangement may exist. A fragment that is no step's reactant has seldom had such a start.", "Of 161 random states and tops on covered faces, a search twice as long from another seed found one lower by over 0.1 eV for 29 (18%), by 1.12 eV at most, and only a higher one for 25. It found one for 1 of the 2 that had none.", "In 14 random cases with no spin in the narrower cells, VASP's r²SCAN+rVV10 gave the saddles' heights over their two ends within 0.008 eV of this program's on average (1.0% of their mean size), and 0.04 eV at worst."], "outcome": "The top is a saddle that was converged on DFT's forces, with a negative curvature along its mode. DFT relaxations from its two sides gave the structures before and after it. Those could stop at 0.05 eV/Å, so either may be a shelf and no true minimum. The saddle's mode hardly changes the reacting Cl–Si distance, so it's mainly another motion, such as a turn, a slide or an approach to the slab.", "top_above_the_reactants_eV": {"covered": {"rev-vdW-DF2": 0.51, "r²SCAN+rVV10": 0.5, "optB88-vdW": 0.53, "RPBE": 0.76, "range": "0.26 eV, 45% of their mean size (0.03 eV without RPBE)"}, "clean": {"rev-vdW-DF2": 0.47, "r²SCAN+rVV10": 0.49, "optB88-vdW": 0.49, "RPBE": 0.69}}, "top_above_the_free_molecule_eV": {"covered": {"rev-vdW-DF2": 0.04, "r²SCAN+rVV10": -0.01, "optB88-vdW": -0.08, "RPBE": 1.01, "range": "1.09 eV, 382% of their mean size (0.12 eV without RPBE)", "signs": "differ"}, "clean": {"rev-vdW-DF2": 0.1, "r²SCAN+rVV10": 0.07, "optB88-vdW": 0.0, "RPBE": 0.92}}, "top_above_the_products_eV": {"covered": {"rev-vdW-DF2": 1.91, "r²SCAN+rVV10": 2.14, "optB88-vdW": 1.89, "RPBE": 1.98, "range": "0.25 eV, 13% of their mean size (0.25 eV without RPBE)"}, "clean": {"rev-vdW-DF2": 1.85, "r²SCAN+rVV10": 2.12, "optB88-vdW": 1.81, "RPBE": 1.98}}, "reaction_energy_eV": {"covered": {"rev-vdW-DF2": -1.4, "r²SCAN+rVV10": -1.64, "optB88-vdW": -1.36, "RPBE": -1.22, "range": "0.42 eV, 30% of their mean size (0.28 eV without RPBE)", "signs": "agree"}, "clean": {"rev-vdW-DF2": -1.38, "r²SCAN+rVV10": -1.63, "optB88-vdW": -1.32, "RPBE": -1.29}}, "rise_of_the_top_from_the_clean_face_eV": {"rev-vdW-DF2": -0.06, "r²SCAN+rVV10": -0.09, "optB88-vdW": -0.08, "RPBE": 0.09, "range": "0.18 eV, of values near zero (0.03 eV without RPBE)", "signs": "differ, but only by RPBE's"}, "rates": {"about": "By transition-state theory, at kT/h over the highest in free energy of the top and the two sides, with no tunnelling, diffusion or count of equivalent paths. Where two fragments meet, a constant is per site, and is to be multiplied by both coverages. The adsorbate's atoms vibrate harmonically on a rigid slab, with imaginary modes and those under 50 cm⁻¹ raised to that, which understates the entropy of what is loosely bound. They leave out the layer's own vibrations and the entropy of its arrangements.", "°C": [200, 300, 400], "forward": {"rev-vdW-DF2_zero_point_change_to_the_top_eV": -0.02, "rev-vdW-DF2_prefactor_over_the_top_at_300_°C_per_s": "5.6e+11", "log10_rate_constant_per_s": {"rev-vdW-DF2": [6.5, 7.4, 8.1], "r²SCAN+rVV10": [6.7, 7.6, 8.2], "optB88-vdW": [6.4, 7.3, 8.0], "RPBE": [3.9, 5.3, 6.3], "range": [2.8, 2.3, 1.9], "range_without_RPBE": [0.3, 0.3, 0.2]}}, "backward": {"rev-vdW-DF2_zero_point_change_to_the_top_eV": -0.01, "rev-vdW-DF2_prefactor_over_the_top_at_300_°C_per_s": "1.9e+12", "log10_rate_constant_per_s": {"rev-vdW-DF2": [-8.0, -4.4, -1.9], "r²SCAN+rVV10": [-10.4, -6.4, -3.6], "optB88-vdW": [-7.7, -4.2, -1.7], "RPBE": [-8.7, -5.0, -2.5], "range": [2.7, 2.2, 1.9], "range_without_RPBE": [2.7, 2.2, 1.9]}}, "from_the_gas": {"about": "Of an ideal gas that is trapped at every collision, and then either leaves or takes this step, on 15 sites a nm². It assumes a free way to where the path begins, which may be a ready hole in the layer, so the real chance may be orders of magnitude lower.", "collisions_per_site_and_s_at_10_Pa": [6900.0, 6300.0, 5800.0], "log10_chance_per_collision_if_the_way_in_is_free": {"rev-vdW-DF2": [-4.9, -4.6, -4.4], "r²SCAN+rVV10": [-4.3, -4.2, -4.0], "optB88-vdW": [-3.6, -3.6, -3.5], "RPBE": [-15.2, -13.2, -11.7], "range": [11.6, 9.6, 8.2], "range_without_RPBE": [1.3, 1.0, 0.9]}}}, "in_rev-vdW-DF2": {"apart": {"SiHCl3*": "it lies clear of the slab", "Cl*": "Cl to 1 Si", "SiHCl2*": "Si to 1 Si"}, "along_the_path": {"before": {"eV_against_the_top_on_the_structures_mesh": -0.43, "parting_Cl1–Si2_Å": 2.05, "bonded": "it lies clear of the slab"}, "top": {"eV_against_the_top_on_the_structures_mesh": 0.0, "parting_Cl1–Si2_Å": 2.2, "bonded": "Si to 1 Si"}, "after": {"eV_against_the_top_on_the_structures_mesh": -1.9, "parting_Cl1–Si2_Å": 3.71, "bonded": "Cl to 1 Si; Si to 1 Si"}}, "at_the_top": {"bonds_to_the_slab_Å": {"Si2–Si(s)": [2.51]}, "own_bonds_Å": {"Cl1–Si2": 2.2, "Si2–H3": 1.49, "Si2–Cl4": 2.13, "Si2–Cl5": 2.19}, "bader_charge_e": -0.42, "bader_charges_e": {"Cl1": -0.7, "Si2": 2.36, "H3": -0.63, "Cl4": -0.73, "Cl5": -0.72}, "work_function_eV": {"the_layer_alone": 4.23, "with_it": 5.17}, "wavenumbers_cm-1": "48i 29 31 36 90 97 178 215 236 322 402 447 700 779 2124", "to_the_nearest_spectators_Å": ["Cl5–H(l) 2.96", "Cl1–H(l) 2.99", "Cl5–H(l) 3.02"], "structure_Å": "Cl1 0.00 0.00 2.49; Si2 1.78 -1.30 2.50; H3 1.28 -2.70 2.37; Cl4 1.99 -1.08 4.60; Cl5 3.95 -1.30 2.23; Si(s) 1.67 -0.76 0.05; H(l) 6.02 -3.41 2.40; H(l) -2.80 0.97 2.13; H(l) 6.36 0.48 1.96"}}, "notes": ["On the clean face, the saddle's mode hardly changes the reacting Si–Cl distance, so it's mainly another motion, such as a turn, a slide or an approach to the slab.", "The two faces' tops are bound in unlike ways, so their difference includes a change of path.", "In RPBE the reactant lies above the free molecule at this structure, so barriers and rates from that state mean little there."], "run_times": ["a search for a fragment's layers with the learned potential PET-MAD (176 atoms): 6,573 s on 16 vCPUs (AMD EPYC).", "anneals by molecular dynamics, and relaxations with a learned potential, and not DFT (120 atoms): 118 s on one shared H100.", "relaxations with a learned potential, and not DFT (120 atoms): 1 s on one shared H100.", "rev-vdW-DF2 relaxation of a slab in our DFT code, 4 runs (120 atoms): 216 to 423 s each on 16 vCPUs (AMD EPYC).", "rev-vdW-DF2 single point on a slab in our DFT code, with a search for lower electronic states, 4 runs (120 to 125 atoms): 54 to 1,154 s each on 16 vCPUs (AMD EPYC, Intel Xeon).", "a search for a fragment's poses with the learned potential PET-MAD (101 atoms): 455 s on 16 vCPUs (AMD EPYC).", "a search for a step's saddles with the learned potential PET-MAD, 2 runs (101 to 125 atoms): 1,702 to 4,140 s each on 16 vCPUs (AMD EPYC, Intel Xeon).", "a search for a fragment's poses among spectators with the learned potential PET-MAD (125 atoms): 914 s on 16 vCPUs (Intel Xeon).", "rev-vdW-DF2 search for a saddle and its ends in our DFT code, with the learned potential PET-MAD choosing the steps (125 atoms): 3,585 s on 16 vCPUs (Intel Xeon).", "r²SCAN+rVV10 single point on a slab in our DFT code, with a search for lower electronic states, 2 runs (120 to 125 atoms): 208 to 265 s each on 16 vCPUs (AMD EPYC, Intel Xeon).", "optB88-vdW single point on a slab in our DFT code, with a search for lower electronic states, 2 runs (120 to 125 atoms): 77 to 86 s each on 16 vCPUs (Intel Xeon).", "RPBE single point on a slab in our DFT code, with a search for lower electronic states, 2 runs (120 to 125 atoms): 38 to 50 s each on 16 vCPUs (AMD EPYC, Intel Xeon).", "rev-vdW-DF2 force constants of an adsorbate by finite differences in our DFT code (125 atoms): 2,103 s on 16 vCPUs (Intel Xeon)."]}